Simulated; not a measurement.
{"conductor": "Mo (bcc)", "grain_boundary": "asymmetric 52.2° boundary (3 -4 0)/(2 -11 10) (Σ75)", "guest": "S", "series": ["One S atom in each repeat of the asymmetric 52.2° boundary (3 -4 0)/(2 -11 10) (Σ75) of Mo (bcc)"], "method_of_the_energies": "Plane-wave PAW DFT in our DFT code, at 0 K, without vibrations or spin–orbit coupling. The periodic cell has 296 atoms, and two boundaries about 16 Å apart, which an inversion makes alike. r²SCAN relaxed its atoms (to 0.015 eV/Å, on a coarser mesh, and without the program's test for saddles) and its third vector. The energies are single points on a mesh of 14 k-points in the whole zone, in a single layer along the normal, with a Gaussian smearing of 0.15 eV extrapolated to none, and with the search for lower electronic states on. Those in PBEsol and RPBE are on r²SCAN's structures, scaled evenly to each method's own bulk volume. The plane waves fade out smoothly around 540 eV in r²SCAN, 510 eV in PBEsol and 510 eV in RPBE. The segregation energy is the cost of moving the guest to the boundary from the perfect crystal, so a negative one favours the boundary. In the perfect crystal the guest has the lowest of 3 forms that r²SCAN relaxed, in holes that a learned potential proposed or in an atom's place. That cell is fixed, and has 144 sites and 64 k-points. Any of the host's atoms that are gained or lost count at the bulk's energy. The clean boundary has the same cutoffs and k-points.", "method_of_the_resistance": "Landauer transmission at zero bias between two semi-infinite perfect crystals, from plane-wave PAW DFT in our DFT code, in r²SCAN, PBEsol and LAK (the meta-GGA of Lebeda, Aschebrock and Kümmel), all on one structure. The junction's potential comes from a slab of 437 atoms, with about 15 Å or more of each crystal, k-points that span 38 Å or more, a Gaussian smearing of 0.1 eV and no search for lower electronic states. Each crystal's potential comes from a bulk run of its own. The plane waves fade out smoothly around 540 eV in r²SCAN, 510 eV in PBEsol and 570 eV in LAK. The conductance per area, G, is averaged over the electrons' energies at 300 K, with the atoms at rest, and is summed over 32 inequivalent k-points in r²SCAN, on a fixed mesh of 10×6. With G₁ and G₂ the perfect crystals' ballistic conductances, the specific resistance is 1/G − (1/G₁ + 1/G₂)/2, a formula that takes the arriving electrons' directions to be randomised. 1 fΩ m² is 10⁻¹⁵ Ω m². The junction is one boundary of the periodic cell, cut midway to the next on each side, and not relaxed again. The program's second, refined self-consistent run was left out.", "structure_found_by": "The clean boundary is the lowest that r²SCAN relaxed after a search on learned potentials. The learned potential PET-MAD relaxed one S atom in each of 250 of the boundary's holes, which gave 93 unlike sites that lie within 4 Å of its plane and beside a disturbed atom. This series takes that potential's three lowest, and others spread evenly over its ranks. This one was number 31 from the lowest, and r²SCAN relaxed it, with no annealing. The guests repeat with the cell.", "tests": "For three lone O and C atoms at such boundaries in Ru and Cu, finer meshes at the boundary changed the segregation energy by at most 0.025 eV (2.5%). A finer sum over k-points, with 15 Å of each crystal in place of 11, changed the added resistance by at most 3% of itself. Thicker grains weren't tested with a guest. Without one, grains about 1.7 times as thick changed the resistance by 7% in MoSi2, by 4% in Cu and by under 2% in seven other conductors. On 15 ordered grain boundaries in 11 conductors, 25 Å of each crystal in the slab changed the resistance by at most 0.5%. As a second code, SIESTA with TBtrans repeated 21 of our smaller general boundaries and faults in PBEsol, on the same structures and by the same formula. Of those, 9 had guests, and all were drawn at random. Our DFT code's whole resistance differed from SIESTA's by a median 0.9%, and by at most 19%.", "lab_check": "We found no usable measurement of what a known amount of an impurity adds to a boundary's resistance. On elemental metals' clean boundaries this method missed its lab check, as in earlier studies, since real polycrystals resisted up to several times as much. These energies haven't been compared with measurements.", "geometry": {"chosen": "At random, from the boundaries with unlike planes on the two sides that fit a small periodic cell, are turned by over 15° and lie over 10° from a symmetric one, leaving out those near Σ3 to Σ11. It stands for a general boundary, but isn't a draw from a real film's.", "lower grain": {"plane": "(3 -4 0)", "along_x": "[0 0 -1]"}, "upper grain": {"plane": "(2 -11 10)", "along_x": "[-1 -2 -2]"}, "disorientation_deg": 52.2, "that_smallest_equivalent_rotation's_axis_from_the_boundary's_normal_deg": 90, "sigma": 75, "largest_strain_of_either_grain_in_the_plane_percent": 0.0, "r²SCAN_lattice_constants_A": [3.151, 3.151, 3.151]}, "doubts": ["Some of these results are doubtful; see the notes after them."], "guests_per_nm2": 0.67, "segregation_energy_eV": {"r²SCAN": -1.52, "PBEsol": -1.28, "RPBE": -1.31}, "resistance": {"r²SCAN": {"specific_resistance_fOhm_m2": 1.05, "conductance_per_fOhm_m2": 0.5277, "perfect_crystal's_ballistic_conductance_per_fOhm_m2": {"lower grain": 1.19, "upper grain": 1.17}, "percent_of_channels_reflected": {"lower grain": 55.5, "upper grain": 54.8}, "percent_that_must_reflect_for_want_of_a_channel_at_the_same_wavevector_of_this_cell": {"lower grain": 6.0, "upper grain": 4.0}, "change_in_the_resistance_on_every_other_k_point_percent": 0.6}, "PBEsol": {"specific_resistance_fOhm_m2": 0.999, "conductance_per_fOhm_m2": 0.5489, "perfect_crystal's_ballistic_conductance_per_fOhm_m2": {"lower grain": 1.22, "upper grain": 1.21}, "percent_of_channels_reflected": {"lower grain": 55.2, "upper grain": 54.5}, "percent_that_must_reflect_for_want_of_a_channel_at_the_same_wavevector_of_this_cell": {"lower grain": 5.0, "upper grain": 4.0}, "change_in_the_resistance_on_every_other_k_point_percent": 0.6}, "LAK": {"specific_resistance_fOhm_m2": 1.11, "conductance_per_fOhm_m2": 0.5032, "perfect_crystal's_ballistic_conductance_per_fOhm_m2": {"lower grain": 1.15, "upper grain": 1.13}, "percent_of_channels_reflected": {"lower grain": 56.1, "upper grain": 55.4}, "percent_that_must_reflect_for_want_of_a_channel_at_the_same_wavevector_of_this_cell": {"lower grain": 6.0, "upper grain": 4.0}, "change_in_the_resistance_on_every_other_k_point_percent": 0.9}}, "its_range_across_methods_as_percent_of_their_mean": 10.3, "resistivity_that_one_such_boundary_across_a_line_every_10_nm_would_add_uOhm_cm": {"r²SCAN": 10.5, "PBEsol": 9.99, "LAK": 11.1}, "the_clean_boundary": {"r²SCAN_energy_J_m2": 2.03, "specific_resistance_fOhm_m2": {"r²SCAN": 0.945, "PBEsol": 0.906, "LAK": 0.999}}, "added_resistance": {"fOhm_m2": {"r²SCAN": 0.101, "PBEsol": 0.093, "LAK": 0.108}, "as_percent_of_the_clean": {"r²SCAN": 10.7, "PBEsol": 10.3, "LAK": 10.9}, "agreement": "Every method has the resistance rise.", "fOhm_m2_on_every_other_k_point": {"r²SCAN": 0.11, "PBEsol": 0.1, "LAK": 0.121}}, "the_boundary": {"about": "In r²SCAN, against the perfect crystal with as many atoms. An atom is disturbed if its dozen or so nearest neighbours lie, as a root mean square, over 0.27 Å from their places on either side. Those counts, the distances and the holes are of the host's atoms alone. A guest's neighbours reach to 1.25 times its shortest bond to another element, allowing for the atoms' sizes.", "guests": [{"height_over_the_boundary's_plane_A": -2.4, "neighbours_A": [["Mo", 2.25], ["Mo", 2.29], ["Mo", 2.37], ["Mo", 2.45], ["Mo", 2.6]], "Voronoi_volume_A3": 13.9, "Bader_charge_e": -1.16}], "the_guest_in_the_bulk": {"sort": "in an atom's place", "neighbours_A": [["Mo", 2.56], ["Mo", 2.56], ["Mo", 2.58], ["Mo", 2.59], ["Mo", 2.86], ["Mo", 2.86], ["Mo", 2.89], ["Mo", 2.89], ["Mo", 2.95], ["Mo", 3.17], ["Mo", 3.19], ["Mo", 3.19]], "Voronoi_volume_A3": 15.5, "Bader_charge_e": -1.05}, "farthest_that_a_host_atom_moved_A": 1.54, "with_the_guests": {"repeat's_area_A2": 148.9, "excess_volume_A3_per_A2": 0.32, "disturbed_atoms_per_nm2": 33.6, "thickness_of_their_layer_A": 7.5, "change_in_pairs_within_3.8_A_per_nm2": {"Mo–Mo": -9.4}, "shortest_distances_A": {"Mo–Mo": {"here": 2.43, "in_the_bulk": 2.73}}, "roomiest_hole's_distance_to_its_atoms_A": {"here": 2.33, "in_the_bulk": 1.76}}, "clean": {"repeat's_area_A2": 148.9, "excess_volume_A3_per_A2": 0.23, "disturbed_atoms_per_nm2": 31.6, "thickness_of_their_layer_A": 5.2, "change_in_pairs_within_3.8_A_per_nm2": {"Mo–Mo": -7.4}, "shortest_distances_A": {"Mo–Mo": {"here": 2.39, "in_the_bulk": 2.73}}, "roomiest_hole's_distance_to_its_atoms_A": {"here": 2.23, "in_the_bulk": 1.76}}}, "structure": {"repeat_in_the_plane_A": [[9.4523, 0.0, 0.0], [-3.1508, 15.7539, 0.0]], "lower_crystal": {"fills_the_heights_below_A": -0.158, "vectors_A": [[-3.1508, 0.0, 0.0], [0.0, -15.7539, 0.0], [1.5754, -2.2055, 0.3151]], "atoms_A": [["Mo", 4.726, 7.877, 0.0]]}, "atoms_between_A": [["Mo", 1.576, 7.875, -0.004], ["Mo", -1.575, 7.877, 0.0], ["Mo", 4.725, 7.879, 0.004], ["Mo", 0.028, 5.67, 0.309], ["Mo", 6.33, 5.67, 0.312], ["Mo", 3.179, 5.672, 0.313], ["Mo", 1.612, 3.47, 0.62], ["Mo", 7.912, 3.467, 0.628], ["Mo", 4.762, 3.473, 0.628], ["Mo", 3.173, 1.259, 0.925], ["Mo", 0.013, 1.259, 0.937], ["Mo", 6.319, 1.258, 0.944], ["Mo", -1.593, 14.807, 1.248], ["Mo", 1.576, 14.8, 1.249], ["Mo", 4.703, 14.805, 1.264], ["Mo", -0.04, 12.622, 1.579], ["Mo", 6.254, 12.614, 1.581], ["Mo", 3.113, 12.607, 1.594], ["Mo", -1.619, 10.403, 1.887], ["Mo", 1.537, 10.41, 1.9], ["Mo", 4.68, 10.404, 1.906], ["Mo", -0.011, 8.185, 2.207], ["Mo", 6.285, 8.178, 2.209], ["Mo", 3.133, 8.179, 2.21], ["Mo", 1.607, 5.981, 2.534], ["Mo", 4.76, 5.98, 2.545], ["Mo", 7.903, 5.972, 2.549], ["Mo", 3.217, 3.806, 2.817], ["Mo", 0.052, 3.807, 2.818], ["Mo", 6.362, 3.8, 2.836], ["Mo", 1.621, 1.618, 3.087], ["Mo", 4.774, 1.568, 3.121], ["Mo", 7.914, 1.567, 3.13], ["Mo", 0.024, 15.126, 3.43], ["Mo", 6.234, 15.107, 3.461], ["Mo", 3.105, 15.102, 3.5], ["Mo", -1.673, 12.886, 3.786], ["Mo", 1.5, 12.949, 3.818], ["Mo", 4.638, 12.938, 3.833], ["Mo", -0.085, 10.762, 4.065], ["Mo", 6.203, 10.758, 4.079], ["Mo", 3.053, 10.737, 4.104], ["Mo", -1.616, 8.484, 4.347], ["Mo", 4.666, 8.485, 4.386], ["Mo", 1.553, 8.489, 4.388], ["Mo", 3.243, 6.253, 4.772], ["Mo", 0.056, 6.269, 4.789], ["Mo", 6.379, 6.251, 4.838], ["Mo", 1.709, 4.082, 5.03], ["Mo", 4.865, 4.086, 5.068], ["Mo", 8.017, 4.082, 5.073], ["S", -1.527, 15.11, 5.12], ["Mo", 0.144, 1.859, 5.206], ["Mo", 3.286, 1.88, 5.211], ["Mo", 6.435, 1.888, 5.232], ["Mo", 4.496, 15.414, 5.808], ["Mo", 1.528, 15.372, 5.896], ["Mo", -0.246, 13.289, 6.141], ["Mo", 2.947, 13.276, 6.16], ["Mo", 1.382, 11.111, 6.227], ["Mo", -1.794, 11.059, 6.26], ["Mo", 6.056, 13.257, 6.263], ["Mo", 4.495, 11.082, 6.306], ["Mo", 6.174, 8.799, 6.369], ["Mo", -0.119, 8.878, 6.384], ["Mo", 3.033, 8.737, 6.556], ["Mo", 1.766, 6.477, 6.965], ["Mo", -2.32, 15.684, 7.15], ["Mo", 4.961, 6.595, 7.203], ["Mo", 0.306, 4.248, 7.285], ["Mo", 5.04, 1.899, 7.316], ["Mo", 6.584, 4.193, 7.347], ["Mo", 8.286, 1.954, 7.352], ["Mo", 3.519, 4.425, 7.365], ["Mo", 8.107, 6.352, 7.372], ["Mo", 2.096, 2.247, 7.435], ["Mo", 7.398, 8.869, 8.485], ["Mo", -0.462, 11.09, 8.521], ["Mo", 4.735, 9.531, 8.53], ["Mo", 0.679, 8.115, 8.549], ["Mo", 2.15, 10.307, 8.577], ["Mo", 1.073, 13.299, 8.599], ["Mo", 6.301, 11.755, 8.627], ["Mo", 3.692, 12.503, 8.641], ["Mo", -1.604, 13.928, 8.867], ["Mo", 5.117, 14.745, 8.877], ["Mo", 2.532, 15.491, 8.896], ["Mo", 3.048, 0.419, 9.187], ["Mo", 0.322, 1.188, 9.468], ["Mo", 7.054, 2.001, 9.546], ["Mo", 4.48, 2.792, 9.576], ["Mo", -0.817, 4.154, 9.68], ["Mo", 1.852, 3.443, 9.687], ["Mo", 6.059, 5.014, 9.766], ["Mo", 3.47, 5.713, 9.84], ["Mo", 0.899, 6.247, 10.12], ["Mo", 7.778, 7.055, 10.265], ["Mo", 5.169, 7.82, 10.342], ["Mo", 2.616, 8.589, 10.54], ["Mo", -0.046, 9.354, 10.677], ["Mo", 6.792, 10.075, 10.722], ["Mo", 4.17, 10.809, 10.787], ["Mo", 1.536, 11.561, 10.832], ["Mo", -1.093, 12.283, 10.91], ["Mo", 5.701, 13.007, 10.986], ["Mo", 3.068, 13.746, 11.047], ["Mo", 0.457, 14.469, 11.151], ["Mo", -2.222, 15.172, 11.303], ["Mo", 7.712, 0.147, 11.425], ["Mo", 5.092, 0.888, 11.514], ["Mo", 2.48, 1.622, 11.634], ["Mo", -0.179, 2.361, 11.77], ["Mo", 6.643, 3.122, 11.864], ["Mo", 4.028, 3.857, 11.934], ["Mo", 1.409, 4.563, 12.065], ["Mo", 8.231, 5.298, 12.178], ["Mo", 5.624, 6.046, 12.283], ["Mo", 3.024, 6.77, 12.39], ["Mo", 0.417, 7.515, 12.543], ["Mo", 7.25, 8.255, 12.649], ["Mo", 4.657, 9.005, 12.773], ["Mo", 2.044, 9.745, 12.869], ["Mo", -0.586, 10.497, 12.97], ["Mo", 6.234, 11.225, 13.055], ["Mo", 3.602, 11.966, 13.137], ["Mo", 0.977, 12.691, 13.227], ["Mo", -1.667, 13.42, 13.328], ["Mo", 5.144, 14.154, 13.42], ["Mo", 2.505, 14.877, 13.522], ["Mo", -0.129, 15.603, 13.624], ["Mo", 0.388, 0.588, 13.74], ["Mo", 7.193, 1.317, 13.843], ["Mo", 4.569, 2.05, 13.945], ["Mo", 1.952, 2.789, 14.055], ["Mo", -0.683, 3.525, 14.161], ["Mo", 6.146, 4.264, 14.266], ["Mo", 3.536, 4.997, 14.38], ["Mo", 0.918, 5.735, 14.492], ["Mo", 7.753, 6.475, 14.604], ["Mo", 5.138, 7.209, 14.713], ["Mo", 2.527, 7.949, 14.83], ["Mo", -0.088, 8.697, 14.944], ["Mo", 6.744, 9.435, 15.053], ["Mo", 4.119, 10.168, 15.158], ["Mo", 1.498, 10.91, 15.261], ["Mo", -1.13, 11.646, 15.359], ["Mo", 5.687, 12.372, 15.457], ["Mo", 3.056, 13.104, 15.556], ["Mo", 0.424, 13.841, 15.655], ["Mo", -2.215, 14.564, 15.757]], "upper_crystal": {"fills_the_heights_above_A": 15.809, "vectors_A": [[-9.4523, 0.0, 0.0], [3.1508, -15.7539, 0.0], [-2.6256, 0.7352, 0.105]], "atoms_A": [["Mo", 0.936, -1.19, 15.757]]}}, "notes_on_the_results": {"doubts": ["The host has changed its form, which the added resistance includes. With the guests taken out again, r²SCAN relaxes it to 0.44 eV a repeat above the clean form, where it has 0.969 fΩ m² against the clean form's 0.945."]}, "run_times": ["relaxations of the guest in the boundary's holes, on the learned potential PET-MAD (296 atoms): 1,533 s on 32 vCPUs (AMD EPYC).", "r²SCAN relaxation of the boundary with its guest, in our DFT code (296 atoms): 1,235 s on 32 vCPUs (AMD EPYC 9755).", "r²SCAN single points of the grains' perfect crystals, in our DFT code, 2 runs (1 atoms): 7 to 11 s each on one H200.", "r²SCAN relaxation of the clean boundary, in our DFT code (294 atoms): 13 s on one H200.", "relaxations of the guest in the perfect crystal's holes, on the learned potential PET-MAD (145 atoms): 104 s on 32 vCPUs (AMD EPYC).", "r²SCAN relaxation of the guest in the perfect crystal, in our DFT code, 3 runs (144 to 145 atoms): 14 to 29 s each on one H200.", "r²SCAN single point of the perfect supercell, in our DFT code, 2 runs (144 atoms): 8 to 79 s each on one H200.", "r²SCAN single point of the guest in the perfect crystal, in our DFT code (144 atoms): 94 s on one H200.", "PBEsol relaxation of the bulk, in our DFT code (1 atoms): 7 s on 16 vCPUs (AMD EPYC).", "PBEsol single point of the guest in the perfect crystal, in our DFT code (144 atoms): 56 s on one H200.", "PBEsol single point of the perfect supercell, in our DFT code (144 atoms): 38 s on one H200.", "RPBE relaxation of the bulk, in our DFT code (1 atoms): 9 s on 16 vCPUs (AMD EPYC).", "RPBE single point of the guest in the perfect crystal, in our DFT code (144 atoms): 61 s on one H200.", "RPBE single point of the perfect supercell, in our DFT code (144 atoms): 38 s on one H200.", "r²SCAN single point of the bicrystal with its guests, in our DFT code (296 atoms): 198 s on one H100.", "PBEsol single point of the bicrystal with its guests, in our DFT code (296 atoms): 93 s on one H100.", "PBEsol single points of the grains' perfect crystals, in our DFT code (1 atoms): 12 s on one H200.", "RPBE single point of the bicrystal with its guests, in our DFT code (296 atoms): 114 s on one H100.", "RPBE single points of the grains' perfect crystals, in our DFT code (1 atoms): 12 s on one H200.", "r²SCAN single point of the bicrystal, in our DFT code (294 atoms): 154 s on one H200.", "PBEsol single point of the bicrystal, in our DFT code (294 atoms): 83 s on one H200.", "RPBE single point of the bicrystal, in our DFT code (294 atoms): 97 s on one H100.", "r²SCAN transmission in our DFT code, 2 runs (436 to 437 atoms): 860 to 939 s each on one H100.", "PBEsol transmission in our DFT code (437 atoms): 803 s on one H100.", "LAK transmission in our DFT code (437 atoms): 988 s on one H100.", "r²SCAN transmission in our DFT code (436 atoms): 521 s on one H200.", "PBEsol transmission in our DFT code (436 atoms): 451 s on one H200.", "LAK transmission in our DFT code (436 atoms): 591 s on one H200.", "r²SCAN relaxation of the boundary with its guests taken out again, in our DFT code (294 atoms): 1,197 s on 32 vCPUs (AMD EPYC 9755)."]}